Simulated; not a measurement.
{"material": "amorphous Hf₅₃Zr₃₄Ti₁₃ oxide", "family": "amorphous high-κ oxides", "design": {"base": "Hf", "second": "Ti", "second_percent": 13, "third": "Zr", "third_percent": 34, "fourth": null, "fourth_percent": 0, "nitrogen": 0}, "nominal_atomic_percent": {"Hf": 17.67, "O": 66.67, "Ti": 4.33, "Zr": 11.33}, "method": "One cell of this glass, which learned potentials quenched from the melt and DFT then relaxed. One cell's values scatter about the glass's. Springs kept the hot anions from pairing. So fast a quench leaves more disorder than a real glass has, and the composition may really crystallise or unmix. VASP then calculated the cells in r²SCAN+rVV10 at one k-point, without spin. A cell counts as relaxed if no force is over 0.15 eV/Å. A learned potential proposes how the ions follow a strain or a field, and directions in which it slides are pinned. That can leave one cell's modulus a fifth too high. The moduli are Voigt's averages, an upper bound. Neighbours are counted within 1.32 times the cation's usual distance to its three nearest anions, and their means are over the cations. The mean bond length averages each kind of bond's median. The formation energy is from the elements' crystals and molecules, whose runs had their own cutoff and k-meshes, with no correction. The electrons' responses are plain r²SCAN's. The spectrum is of independent electrons on a finer mesh, with the empty bands raised by HSE06's shift. Tauc's line is fitted where α is 30,000 to 200,000 per cm, and no gap is given where it ends well below the cells' lowest transitions. The index is at 633 nm, from ε∞ in a finite field, with that spectrum's dispersion.", "check_against_measurements": {"summary": "Against measurements on dense films and bulk glasses of oxides and oxynitrides, this method's mean error, and its root-mean-square error in a change, were: density 1% low and 5% (45 cases); Young's modulus 18% low and 21% (29 cases); index 1% high and 3% (34 cases); dielectric constant κ 3% low and 37% (76 cases); Tauc gap 13% low and 23% (31 cases, and 1 with no value). Over amorphous materials of all sorts, they were 1% high and 2% for 50 bond lengths, and 1% high and 13% for 53 coordination numbers. No formation energy or thermal conductivity was compared.", "properties": {"density": {"bar": "met", "least_change_taken_as_resolved": "12%"}, "Young's modulus": {"bar": "missed, with an error in a change of 21% (23% among films), against a bar of 11% and 64% for predicting no change", "least_change_taken_as_resolved": "26%"}, "refractive index": {"bar": "missed, with an error in a change of 4.1% among films, against a bar of 3.5% and 19% for predicting no change", "least_change_taken_as_resolved": "7%"}, "dielectric constant κ": {"bar": "missed, with an error in a change of 37% (45% among films), against a bar of 15% and 90% for predicting no change", "least_change_taken_as_resolved": "57%"}, "Tauc gap": {"bar": "missed, with an error in a change of 23%, against a bar of 9% and 39% for predicting no change", "least_change_taken_as_resolved": "26%"}, "mean bond length": {"bar": "missed, with an error in a change of 2.7% among films, against a bar of 2% and 22% for predicting no change", "least_change_taken_as_resolved": "4%"}, "mean coordination number": {"bar": "missed, with an error in a change of 13% (15% among films), against a bar of 10% and 69% for predicting no change", "least_change_taken_as_resolved": "17%"}}}, "known_limit": "In the comparison with measurements, five of nine films with much La or Zr had a calculated κ of 1.6 to 1.8 times the measured one, though two of LaLuO₃ had a third too little. So a rise in κ that comes from adding either may not be real.", "atoms_in_the_cell": {"Hf": 17, "O": 66, "Ti": 5, "Zr": 11}, "density_g_per_cm3": 7.365, "youngs_modulus_gpa": 126.753, "mean_coordination": 6.273, "mean_bond_length_angstrom": 2.088, "formation_energy_ev_per_atom": -3.637, "static_dielectric_constant": 23.193, "refractive_index": 2.179, "tauc_gap_ev": 4.505, "bulk_modulus_gpa": 131.191, "shear_modulus_gpa": 47.332, "electronic_dielectric_constant": 4.582, "hse06_gap_between_levels_at_gamma_ev": 4.62, "failures": [], "structure_from_the_learned_potential": {"cubic_cell_side_angstrom": 10.656, "positions_angstrom": {"Hf": [[4.928, 6.601, 6.796], [1.741, 1.133, 6.867], [8.814, 5.081, 0.912], [9.341, 9.091, 6.458], [0.055, 6.313, 9.278], [5.391, 5.64, 0.906], [7.283, 0.598, 8.882], [5.083, 1.739, 0.937], [8.736, 1.796, 1.042], [6.144, 3.898, 8.871], [7.13, 7.239, 3.759], [6.784, 0.122, 4.051], [3.549, 0.597, 3.836], [1.757, 8.275, 3.977], [2.916, 3.989, 9.274], [10.156, 7.748, 1.464], [1.512, 5.332, 6.506]], "O": [[5.145, 10.169, 0.726], [2.557, 9.637, 5.404], [5.515, 0.373, 8.094], [2.897, 2.64, 7.744], [1.066, 6.994, 7.614], [3.351, 0.957, 1.644], [7.674, 2.638, 8.767], [6.314, 9.024, 3.084], [10.313, 5.299, 5.594], [1.552, 0.838, 3.585], [3.505, 5.102, 7.16], [8.611, 10.206, 4.823], [0.924, 4.32, 8.268], [4.799, 2.664, 9.825], [7.804, 4.756, 4.83], [3.481, 1.517, 5.665], [9.578, 3.437, 0.069], [0.627, 1.489, 8.473], [8.25, 7.983, 2.169], [5.543, 3.584, 1.691], [8.142, 0.346, 2.439], [1.917, 10.341, 0.105], [9.466, 9.527, 0.603], [0.68, 8.019, 10.372], [5.557, 7.004, 5.043], [9.233, 5.092, 8.399], [2.125, 3.068, 0.133], [5.817, 8.215, 7.728], [7.221, 1.967, 4.965], [8.393, 0.198, 7.239], [3.455, 7.913, 0.448], [2.281, 6.417, 4.804], [2.628, 10.27, 7.81], [9.669, 2.24, 4.199], [9.303, 1.029, 9.847], [10.538, 1.269, 1.717], [0.92, 4.003, 2.866], [9.307, 3.021, 6.756], [5.165, 10.28, 5.133], [0.402, 8.42, 5.588], [3.467, 5.519, 1.746], [8.868, 6.894, 10.426], [5.506, 1.404, 3.08], [9.36, 5.88, 2.716], [7.413, 9.357, 9.651], [0.12, 5.711, 0.594], [3.186, 2.768, 3.149], [8.369, 7.482, 5.359], [0.015, 0.579, 5.813], [8.258, 3.469, 2.3], [8.802, 7.577, 7.797], [4.63, 5.171, 9.695], [6.225, 7.463, 0.378], [4.699, 4.205, 4.614], [2.09, 3.777, 5.387], [1.379, 7.123, 2.311], [7.062, 4.955, 10.474], [3.428, 7.924, 7.108], [6.468, 5.667, 2.674], [3.173, 9.355, 2.878], [6.95, 1.123, 0.301], [0.095, 9.062, 3.044], [0.159, 9.425, 7.956], [2.115, 5.828, 9.762], [6.636, 5.735, 7.728], [5.515, 3.331, 7.055]], "Ti": [[8.878, 1.584, 5.851], [1.695, 8.697, 7.006], [2.249, 6.635, 0.729], [3.937, 3.277, 6.257], [3.398, 9.679, 1.016]], "Zr": [[4.532, 9.783, 6.972], [2.806, 4.656, 3.603], [1.667, 2.272, 1.864], [9.76, 4.272, 3.892], [7.224, 9.372, 1.113], [0.186, 10.176, 9.88], [8.518, 5.738, 6.573], [10.271, 0.294, 3.586], [9.884, 2.943, 8.733], [7.191, 7.38, 9.195], [6.395, 3.615, 3.623]]}}, "structure_relaxed_by_dft": {"cubic_cell_side_angstrom": 10.634, "positions_angstrom": {"Hf": [[4.915, 6.581, 6.791], [1.732, 1.137, 6.849], [8.802, 5.067, 0.894], [9.332, 9.067, 6.444], [0.03, 6.347, 9.233], [5.368, 5.642, 0.902], [7.279, 0.6, 8.865], [5.061, 1.744, 0.919], [8.714, 1.787, 1.041], [6.14, 3.904, 8.85], [7.104, 7.224, 3.767], [6.768, 0.128, 4.035], [3.551, 0.595, 3.824], [1.764, 8.249, 3.964], [2.908, 3.997, 9.249], [10.129, 7.737, 1.475], [1.506, 5.314, 6.481]], "O": [[5.137, 10.145, 0.732], [2.56, 9.609, 5.408], [5.509, 0.389, 8.074], [2.885, 2.634, 7.725], [1.056, 6.979, 7.574], [3.349, 0.945, 1.642], [7.663, 2.641, 8.749], [6.291, 9.004, 3.086], [10.286, 5.283, 5.578], [1.551, 0.801, 3.586], [3.492, 5.087, 7.151], [8.587, 10.169, 4.81], [0.92, 4.312, 8.235], [4.777, 2.682, 9.785], [7.772, 4.764, 4.813], [3.476, 1.487, 5.669], [9.576, 3.419, 0.078], [0.63, 1.487, 8.462], [8.244, 7.977, 2.213], [5.509, 3.594, 1.668], [8.12, 0.358, 2.441], [1.91, 10.339, 0.127], [9.422, 9.52, 0.617], [0.657, 8.034, 10.34], [5.517, 6.993, 5.028], [9.198, 5.072, 8.416], [2.139, 3.092, 0.157], [5.821, 8.204, 7.701], [7.212, 1.973, 4.945], [8.38, 0.193, 7.221], [3.449, 7.877, 0.462], [2.283, 6.389, 4.788], [2.622, 10.253, 7.802], [9.656, 2.231, 4.186], [9.271, 1.028, 9.82], [10.509, 1.236, 1.707], [0.914, 3.973, 2.854], [9.283, 3.029, 6.729], [5.156, 10.266, 5.117], [0.402, 8.395, 5.566], [3.454, 5.493, 1.739], [8.846, 6.895, 10.433], [5.499, 1.412, 3.054], [9.354, 5.865, 2.694], [7.405, 9.341, 9.623], [0.128, 5.713, 0.57], [3.174, 2.731, 3.154], [8.328, 7.473, 5.383], [10.632, 0.567, 5.803], [8.243, 3.46, 2.295], [8.853, 7.529, 7.813], [4.621, 5.185, 9.662], [6.228, 7.457, 0.383], [4.676, 4.19, 4.594], [2.078, 3.74, 5.38], [1.37, 7.081, 2.314], [7.044, 4.948, 10.453], [3.427, 7.904, 7.114], [6.454, 5.664, 2.659], [3.183, 9.323, 2.878], [6.924, 1.144, 0.292], [0.119, 9.037, 3.028], [0.157, 9.417, 7.93], [2.098, 5.837, 9.719], [6.624, 5.727, 7.706], [5.518, 3.332, 7.03]], "Ti": [[8.854, 1.582, 5.841], [1.705, 8.68, 6.992], [2.226, 6.591, 0.728], [3.937, 3.252, 6.249], [3.396, 9.643, 1.013]], "Zr": [[4.52, 9.773, 6.957], [2.793, 4.629, 3.589], [1.658, 2.231, 1.852], [9.739, 4.253, 3.874], [7.217, 9.334, 1.119], [0.183, 10.159, 9.863], [8.506, 5.713, 6.562], [10.234, 0.28, 3.578], [9.863, 2.948, 8.717], [7.188, 7.377, 9.174], [6.373, 3.611, 3.597]]}}, "run_times": ["melt and quench on the learned potential PET-MAD-S 1.6 (with VASP's single points, to correct its pressure), 6 runs (99 to 102 atoms): 3,839 to 7,076 s each on 4 vCPUs (AMD EPYC, Intel Xeon).", "r²SCAN+rVV10 relaxation in VASP, 6 runs (99 to 102 atoms): 350 to 1,188 s each on 16 vCPUs (AMD EPYC, Intel Xeon).", "r²SCAN response to a field in VASP, 4 runs (99 to 102 atoms): 940 to 2,162 s each on 16 vCPUs (AMD EPYC, Intel Xeon).", "r²SCAN+rVV10 force constants in VASP, 4 runs (99 to 102 atoms): 641 to 1,168 s each on 16 vCPUs (AMD EPYC, Intel Xeon).", "r²SCAN+rVV10 elastic constants in VASP, 6 runs (99 to 102 atoms): 1,153 to 1,868 s each on 16 vCPUs (AMD EPYC, Intel Xeon).", "HSE06 levels in VASP, 4 runs (99 to 102 atoms): 186 to 313 s each on 16 vCPUs (AMD EPYC, Intel Xeon).", "r²SCAN optical spectrum in VASP, 4 runs (99 to 102 atoms): 614 to 1,248 s each on 16 vCPUs (AMD EPYC)."]}